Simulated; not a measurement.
{"formula": "YB3O6", "space_group": "Ibam", "property": "spin–orbit splittings at the band edges", "method": {"name": "r²SCAN with spin–orbit coupling", "program": "dft", "known_error": "In our tests on 11 semiconductors with no atom heavier than tellurium, r²SCAN's split-off energies were typically 5% under the measured ones (in Carrier and Wei, arXiv:cond-mat/0403409), while its gaps are usually too narrow, and its spin splittings have had only one test against measurement (Sakano et al., arXiv:1205.3005)."}, "notes": ["The bands, and so the gap, were made self-consistent with spin–orbit coupling, with no atom moved.", "The crystal has an inversion, which with time reversal keeps every level twofold, so no band's spins are split.", "Coordinates of k are in the reciprocal axes of the conventional cell.", "The remaining notes are on the crystal's structure and ground state.", "The gap in r²SCAN is typically 20 to 30% too narrow, by our tests."], "values": {"r²SCAN_gap_without_the_coupling_eV": 5.64, "r²SCAN_gap_with_the_coupling_eV": 5.64, "valence_top_at": "near k = (0, 0.83, 0)", "conduction_bottom_at": "Γ", "valence_spin_splitting_meV": 0, "valence_spin_splitting_coefficient_α_eV_Å": 0, "conduction_spin_splitting_meV": 0, "conduction_spin_splitting_coefficient_α_eV_Å": 0}, "structure": {"cell": {"a": 6.063, "b": 8.327, "c": 7.759}, "sites": [["Y", "4a", 0, 0, 0.25], ["B", "4b", 0.5, 0, 0.25], ["B", "8j", 0.1199, 0.3142, 0], ["O", "8j", 0.0664, 0.1588, 0], ["O", "16k", 0.1529, 0.3997, 0.1519]], "relaxed_in": "r²SCAN", "starting_structure": "a calculated one from the Alexandria database"}, "ground_state": {"method": "r²SCAN", "program": "dft", "energy_above_hull_meV_per_atom": 0, "magnetic_order": "none"}, "notes_on_the_results": {"notes": ["Without the coupling, neither edge is a threefold level that lies clear of the other bands, so no split-off energy is given."]}, "run_times": {"this_property": ["r²SCAN+SOC single point with band energies (20 atoms, 45 k-points, with a search for the band edges over many further k-points): 13 s on 16 vCPUs (AMD EPYC)."]}}